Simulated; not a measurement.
{"material": "amorphous Sc₀.₇Nb₀.₃O₁.₈ on GaN", "family": "amorphous insulators on GaN and silicon carbide", "design": {"channel": "GaN", "host": "Sc", "guest": "Nb", "share": 0.3, "nitrogen": 0}, "what": "one periodic stack of amorphous Sc₀.₇Nb₀.₃O₁.₈ and GaN(0001), with two interfaces", "formula": "Ga120Nb12Sc28H18N120O81", "method": "Quenched from the melt with the learned potential PET-MAD, and partly relaxed in r²SCAN with the channel's inner planes held. The barriers use this stack's line-up, HSE06 edges for the channel, and dielectric-dependent PBE0 edges for the vibrating glass. The channel is two mirrored halves, whose backs are capped with hydrogen and face each other across a gap.", "check_against_measurements": {"summary": "Barriers for holes were compared with 18 photoemission values from three groups, mostly of simple oxides on GaN. A change of insulator within one group's values was 0.63 eV off, against 1.03 eV for predicting no change, but among the metal oxides alone it was hardly better than predicting no change. Barriers for electrons failed the same check (1.6 eV off, no better than no change), and oxynitrides, the interface's own dipole and the other properties are unchecked.", "properties": {"barrier for holes": {"bar": "missed, with an error in a change of 0.63 eV, where 0.5 was allowed and predicting no change gives 1.03", "least_change_taken_as_resolved": "0.65 eV"}}, "failed": {"barrier for electrons": "an error in a change of 1.63 eV, against a bar of 0.50 and 1.60 for predicting no change"}}, "known_limit": "Against 12 measured cases on GaN and SiC, ten of this method's conduction edges were within about 0.8 eV, as often high as low. MgO's was about 3 eV too low, and that of an oxide of Al and Ti 1.5 eV too high. So a change in the barrier for electrons between insulators was no better than predicting none.", "caveats": ["By our own rule, a cell is partly crystallised if its cations' strongest Bragg peak is over half a perfect crystal's. Glassy ones have 0.15 to 0.4 of it, and some lie between.", "The hybrid's gaps of these glasses can miss those of real films by about 2 eV either way. Silica's is 9.9 eV against a measured 8.9 (Afanas'ev and Stesmans, 2000), and MgO's barriers on GaN are 2.3 eV for holes and 0.1 for electrons, against a measured 1.2 and 2.8 (Supardan and colleagues, 2019)."], "quench_ps": 13.8, "partly_crystallised": false, "strongest_bragg_peak_of_the_cations": 0.392, "barriers_ev": {"electrons": 1.196, "holes": 1.098}, "r2scan_gap_at_one_k_point_ev": 2.423, "largest_force_left_ev_angstrom": 0.076, "structure_from_learned_potential": {"lattice_angstrom": [[9.567, 5.524, 0.0], [-9.567, 5.524, 0.0], [0.0, 0.0, 46.942]], "sites_fractional": [["Ga", 0.0036, 0.5007, 0.5982], ["Ga", 0.1722, 0.8376, 0.5976], ["Ga", 0.003, 0.002, 0.598], ["Ga", 0.1673, 0.3326, 0.5994], ["Ga", 0.3368, 0.6644, 0.5969], ["Ga", 0.3344, 0.1666, 0.5973], ["Ga", 0.5049, 0.499, 0.5975], ["Ga", 0.6695, 0.8371, 0.5974], ["Ga", 0.4998, 0.9995, 0.5958], ["Ga", 0.6704, 0.3339, 0.5976], ["Ga", 0.8355, 0.6679, 0.5969], ["Ga", 0.8384, 0.1703, 0.5983], ["N", 0.1698, 0.6677, 0.5843], ["N", 0.3358, 0.0022, 0.5828], ["N", 0.1682, 0.1681, 0.584], ["N", 0.3358, 0.4961, 0.5846], ["N", 0.5016, 0.8325, 0.5837], ["N", 0.5033, 0.3327, 0.5842], ["N", 0.6681, 0.669, 0.584], ["N", 0.8367, 0.0032, 0.5841], ["N", 0.6703, 0.1682, 0.5843], ["N", 0.8371, 0.5013, 0.5844], ["N", 0.003, 0.8343, 0.5844], ["N", 0.0031, 0.3347, 0.5842], ["Ga", 0.1669, 0.6668, 0.5426], ["Ga", 0.3333, 0.0002, 0.5419], ["Ga", 0.1667, 0.1671, 0.5426], ["Ga", 0.3332, 0.4987, 0.5427], ["Ga", 0.5002, 0.8329, 0.5421], ["Ga", 0.5003, 0.333, 0.5424], ["Ga", 0.6666, 0.6671, 0.5423], ["Ga", 0.8341, 0.0008, 0.5426], ["Ga", 0.6676, 0.1672, 0.5425], ["Ga", 0.8342, 0.5002, 0.5425], ["Ga", 0.0007, 0.8338, 0.5426], ["Ga", 0.0007, 0.3335, 0.5427], ["N", 0.0, 0.5, 0.5287], ["N", 0.1667, 0.8333, 0.5287], ["N", 0.0, 0.0, 0.5287], ["N", 0.1667, 0.3333, 0.5287], ["N", 0.3333, 0.6667, 0.5287], ["N", 0.3333, 0.1667, 0.5287], ["N", 0.5, 0.5, 0.5287], ["N", 0.6667, 0.8333, 0.5287], ["N", 0.5, 0.0, 0.5287], ["N", 0.6667, 0.3333, 0.5287], ["N", 0.8333, 0.6667, 0.5287], ["N", 0.8333, 0.1667, 0.5287], ["Ga", 0.0, 0.5, 0.487], ["Ga", 0.1667, 0.8333, 0.487], ["Ga", 0.0, 0.0, 0.487], ["Ga", 0.1667, 0.3333, 0.487], ["Ga", 0.3333, 0.6667, 0.487], ["Ga", 0.3333, 0.1667, 0.487], ["Ga", 0.5, 0.5, 0.487], ["Ga", 0.6667, 0.8333, 0.487], ["Ga", 0.5, 0.0, 0.487], ["Ga", 0.6667, 0.3333, 0.487], ["Ga", 0.8333, 0.6667, 0.487], ["Ga", 0.8333, 0.1667, 0.487], ["N", 0.1667, 0.6667, 0.4734], ["N", 0.3333, 1.0, 0.4734], ["N", 0.1667, 0.1667, 0.4734], ["N", 0.3333, 0.5, 0.4734], ["N", 0.5, 0.8333, 0.4734], ["N", 0.5, 0.3333, 0.4734], ["N", 0.6667, 0.6667, 0.4734], ["N", 0.8333, 1.0, 0.4734], ["N", 0.6667, 0.1667, 0.4734], ["N", 0.8333, 0.5, 0.4734], ["N", 0.0, 0.8333, 0.4734], ["N", 1.0, 0.3333, 0.4734], ["Ga", 0.1667, 0.6667, 0.4317], ["Ga", 0.3333, 1.0, 0.4317], ["Ga", 0.1667, 0.1667, 0.4317], ["Ga", 0.3333, 0.5, 0.4317], ["Ga", 0.5, 0.8333, 0.4317], ["Ga", 0.5, 0.3333, 0.4317], ["Ga", 0.6667, 0.6667, 0.4317], ["Ga", 0.8333, 1.0, 0.4317], ["Ga", 0.6667, 0.1667, 0.4317], ["Ga", 0.8333, 0.5, 0.4317], ["Ga", 0.0, 0.8333, 0.4317], ["Ga", 1.0, 0.3333, 0.4317], ["N", 0.0, 0.5, 0.4181], ["N", 0.1667, 0.8333, 0.4181], ["N", 0.0, 0.0, 0.4181], ["N", 0.1667, 0.3333, 0.4181], ["N", 0.3333, 0.6667, 0.4181], ["N", 0.3333, 0.1667, 0.4181], ["N", 0.5, 0.5, 0.4181], ["N", 0.6667, 0.8333, 0.4181], ["N", 0.5, 0.0, 0.4181], ["N", 0.6667, 0.3333, 0.4181], ["N", 0.8333, 0.6667, 0.4181], ["N", 0.8333, 0.1667, 0.4181], ["Ga", 0.0, 0.5, 0.3764], ["Ga", 0.1667, 0.8333, 0.3764], ["Ga", 0.0, 0.0, 0.3764], ["Ga", 0.1667, 0.3333, 0.3764], ["Ga", 0.3333, 0.6667, 0.3764], ["Ga", 0.3333, 0.1667, 0.3764], ["Ga", 0.5, 0.5, 0.3764], ["Ga", 0.6667, 0.8333, 0.3764], ["Ga", 0.5, 0.0, 0.3764], ["Ga", 0.6667, 0.3333, 0.3764], ["Ga", 0.8333, 0.6667, 0.3764], ["Ga", 0.8333, 0.1667, 0.3764], ["N", 0.1667, 0.6667, 0.3628], ["N", 0.3333, 1.0, 0.3628], ["N", 0.1667, 0.1667, 0.3628], ["N", 0.3333, 0.5, 0.3628], ["N", 0.5, 0.8333, 0.3628], ["N", 0.5, 0.3333, 0.3628], ["N", 0.6667, 0.6667, 0.3628], ["N", 0.8333, 1.0, 0.3628], ["N", 0.6667, 0.1667, 0.3628], ["N", 0.8333, 0.5, 0.3628], ["N", 0.0, 0.8333, 0.3628], ["N", 1.0, 0.3333, 0.3628], ["H", 0.3333, 1.0, 0.341], ["H", 0.1667, 0.1667, 0.341], ["H", 0.3333, 0.5, 0.341], ["H", 0.5, 0.8333, 0.341], ["H", 0.6667, 0.6667, 0.341], ["H", 0.6667, 0.1667, 0.341], ["H", 0.8333, 0.5, 0.341], ["H", 0.0, 0.8333, 0.341], ["H", 1.0, 0.3333, 0.341], ["Ga", 0.0012, 0.4965, 0.9992], ["Ga", 0.1667, 0.8291, 0.0007], ["Ga", 0.0025, 0.0018, 0.0], ["Ga", 0.1707, 0.3309, 0.0017], ["Ga", 0.3346, 0.6638, 0.9995], ["Ga", 0.3308, 0.1642, 0.0002], ["Ga", 0.5011, 0.5002, 0.9995], ["Ga", 0.6666, 0.8321, 0.0005], ["Ga", 0.4966, 0.9992, 0.0011], ["Ga", 0.6673, 0.3341, 0.0003], ["Ga", 0.8353, 0.668, 0.9996], ["Ga", 0.8331, 0.1692, 0.9991], ["N", 0.1674, 0.662, 0.0136], ["N", 0.33, 0.9975, 0.0141], ["N", 0.1666, 0.164, 0.0149], ["N", 0.336, 0.4991, 0.0143], ["N", 0.4994, 0.8321, 0.0136], ["N", 0.4993, 0.3326, 0.0128], ["N", 0.6692, 0.6666, 0.0135], ["N", 0.8338, 0.0018, 0.0126], ["N", 0.6662, 0.1667, 0.0139], ["N", 0.8362, 0.5015, 0.0131], ["N", 0.001, 0.8342, 0.0134], ["N", 0.0009, 0.3312, 0.0132], ["Ga", 0.1669, 0.6656, 0.0551], ["Ga", 0.3327, 0.9997, 0.0555], ["Ga", 0.1667, 0.166, 0.0558], ["Ga", 0.3342, 0.5003, 0.0555], ["Ga", 0.4997, 0.8328, 0.0552], ["Ga", 0.4999, 0.3335, 0.0549], ["Ga", 0.6672, 0.6665, 0.0552], ["Ga", 0.8336, 0.0007, 0.0548], ["Ga", 0.667, 0.1668, 0.0553], ["Ga", 0.8342, 0.5006, 0.055], ["Ga", 0.0001, 0.8336, 0.0551], ["Ga", 0.9998, 0.3331, 0.0551], ["N", 0.0, 0.5, 0.069], ["N", 0.1667, 0.8333, 0.069], ["N", 0.0, 0.0, 0.069], ["N", 0.1667, 0.3333, 0.069], ["N", 0.3333, 0.6667, 0.069], ["N", 0.3333, 0.1667, 0.069], ["N", 0.5, 0.5, 0.069], ["N", 0.6667, 0.8333, 0.069], ["N", 0.5, 0.0, 0.069], ["N", 0.6667, 0.3333, 0.069], ["N", 0.8333, 0.6667, 0.069], ["N", 0.8333, 0.1667, 0.069], ["Ga", 0.0, 0.5, 0.1107], ["Ga", 0.1667, 0.8333, 0.1107], ["Ga", 0.0, 0.0, 0.1107], ["Ga", 0.1667, 0.3333, 0.1107], ["Ga", 0.3333, 0.6667, 0.1107], ["Ga", 0.3333, 0.1667, 0.1107], ["Ga", 0.5, 0.5, 0.1107], ["Ga", 0.6667, 0.8333, 0.1107], ["Ga", 0.5, 0.0, 0.1107], ["Ga", 0.6667, 0.3333, 0.1107], ["Ga", 0.8333, 0.6667, 0.1107], ["Ga", 0.8333, 0.1667, 0.1107], ["N", 0.1667, 0.6667, 0.1243], ["N", 0.3333, 1.0, 0.1243], ["N", 0.1667, 0.1667, 0.1243], ["N", 0.3333, 0.5, 0.1243], ["N", 0.5, 0.8333, 0.1243], ["N", 0.5, 0.3333, 0.1243], ["N", 0.6667, 0.6667, 0.1243], ["N", 0.8333, 1.0, 0.1243], ["N", 0.6667, 0.1667, 0.1243], ["N", 0.8333, 0.5, 0.1243], ["N", 0.0, 0.8333, 0.1243], ["N", 1.0, 0.3333, 0.1243], ["Ga", 0.1667, 0.6667, 0.166], ["Ga", 0.3333, 1.0, 0.166], ["Ga", 0.1667, 0.1667, 0.166], ["Ga", 0.3333, 0.5, 0.166], ["Ga", 0.5, 0.8333, 0.166], ["Ga", 0.5, 0.3333, 0.166], ["Ga", 0.6667, 0.6667, 0.166], ["Ga", 0.8333, 1.0, 0.166], ["Ga", 0.6667, 0.1667, 0.166], ["Ga", 0.8333, 0.5, 0.166], ["Ga", 0.0, 0.8333, 0.166], ["Ga", 1.0, 0.3333, 0.166], ["N", 0.0, 0.5, 0.1796], ["N", 0.1667, 0.8333, 0.1796], ["N", 0.0, 0.0, 0.1796], ["N", 0.1667, 0.3333, 0.1796], ["N", 0.3333, 0.6667, 0.1796], ["N", 0.3333, 0.1667, 0.1796], ["N", 0.5, 0.5, 0.1796], ["N", 0.6667, 0.8333, 0.1796], ["N", 0.5, 0.0, 0.1796], ["N", 0.6667, 0.3333, 0.1796], ["N", 0.8333, 0.6667, 0.1796], ["N", 0.8333, 0.1667, 0.1796], ["Ga", 0.0, 0.5, 0.2213], ["Ga", 0.1667, 0.8333, 0.2213], ["Ga", 0.0, 0.0, 0.2213], ["Ga", 0.1667, 0.3333, 0.2213], ["Ga", 0.3333, 0.6667, 0.2213], ["Ga", 0.3333, 0.1667, 0.2213], ["Ga", 0.5, 0.5, 0.2213], ["Ga", 0.6667, 0.8333, 0.2213], ["Ga", 0.5, 0.0, 0.2213], ["Ga", 0.6667, 0.3333, 0.2213], ["Ga", 0.8333, 0.6667, 0.2213], ["Ga", 0.8333, 0.1667, 0.2213], ["N", 0.1667, 0.6667, 0.2349], ["N", 0.3333, 1.0, 0.2349], ["N", 0.1667, 0.1667, 0.2349], ["N", 0.3333, 0.5, 0.2349], ["N", 0.5, 0.8333, 0.2349], ["N", 0.5, 0.3333, 0.2349], ["N", 0.6667, 0.6667, 0.2349], ["N", 0.8333, 1.0, 0.2349], ["N", 0.6667, 0.1667, 0.2349], ["N", 0.8333, 0.5, 0.2349], ["N", 0.0, 0.8333, 0.2349], ["N", 1.0, 0.3333, 0.2349], ["H", 0.3333, 1.0, 0.2567], ["H", 0.1667, 0.1667, 0.2567], ["H", 0.3333, 0.5, 0.2567], ["H", 0.5, 0.8333, 0.2567], ["H", 0.6667, 0.6667, 0.2567], ["H", 0.6667, 0.1667, 0.2567], ["H", 0.8333, 0.5, 0.2567], ["H", 0.0, 0.8333, 0.2567], ["H", 1.0, 0.3333, 0.2567], ["Sc", 0.1636, 0.1571, 0.6595], ["O", 0.0521, 0.0111, 0.7422], ["O", 0.6682, 0.7156, 0.9101], ["O", 0.7365, 0.9805, 0.6942], ["Sc", 0.4391, 0.5831, 0.6635], ["O", 0.2885, 0.1462, 0.9087], ["O", 0.4225, 0.7192, 0.6896], ["O", 0.8128, 0.1814, 0.9591], ["O", 0.8102, 0.2568, 0.7907], ["O", 0.6263, 0.1632, 0.9178], ["O", 0.3136, 0.9267, 0.9068], ["Nb", 0.9364, 0.0385, 0.7166], ["O", 0.328, 0.7051, 0.8012], ["O", 0.5048, 0.8323, 0.9146], ["Sc", 0.3607, 0.0196, 0.6602], ["O", 0.1259, 0.2855, 0.9131], ["Nb", 0.3007, 0.7443, 0.7179], ["O", 0.863, 0.3223, 0.6961], ["Sc", 0.9958, 0.3359, 0.6633], ["O", 0.4877, 0.0047, 0.9623], ["O", 0.3362, 0.6454, 0.6363], ["O", 0.4578, 0.7634, 0.8597], ["O", 0.9997, 0.7859, 0.911], ["Nb", 0.3271, 0.4448, 0.7293], ["O", 0.389, 0.4896, 0.8263], ["Nb", 0.1645, 0.1655, 0.9351], ["O", 0.321, 0.2487, 0.8025], ["O", 0.4724, 0.8636, 0.7345], ["O", 0.029, 0.1801, 0.6896], ["O", 0.3118, 0.1521, 0.961], ["Sc", 0.5961, 0.7956, 0.7157], ["O", 0.5723, 0.4016, 0.6939], ["Nb", 0.7773, 0.7961, 0.7805], ["O", 0.1271, 0.5644, 0.6918], ["Sc", 0.9479, 0.144, 0.8874], ["Sc", 0.9891, 0.4961, 0.8806], ["O", 0.3559, 0.5535, 0.9112], ["O", 0.835, 0.1812, 0.6385], ["O", 0.9168, 0.808, 0.8054], ["Sc", 0.9393, 0.0015, 0.8285], ["O", 0.8176, 0.6674, 0.6365], ["O", 0.6843, 0.3626, 0.6375], ["O", 0.0462, 0.92, 0.8506], ["Sc", 0.1786, 0.472, 0.9364], ["O", 0.1829, 0.7945, 0.8603], ["O", 0.1495, 0.3133, 0.6389], ["Sc", 0.2226, 0.1646, 0.7657], ["O", 0.6368, 0.2424, 0.7426], ["O", 0.6549, 0.4003, 0.7966], ["O", 0.5442, 0.1068, 0.6903], ["Sc", 0.7146, 0.1539, 0.7153], ["O", 0.8549, 0.4942, 0.9152], ["Nb", 0.9991, 0.6647, 0.9386], ["O", 0.5184, 0.5314, 0.9604], ["O", 0.0271, 0.0226, 0.9075], ["Sc", 0.6423, 0.9932, 0.9404], ["O", 0.314, 0.4186, 0.6906], ["Sc", 0.9535, 0.5192, 0.7155], ["Sc", 0.835, 0.833, 0.6585], ["Nb", 0.3345, 0.6232, 0.8339], ["O", 0.9072, 0.5809, 0.8536], ["O", 0.5202, 0.5963, 0.7311], ["O", 0.4129, 0.3434, 0.7489], ["O", 0.8609, 0.6895, 0.9596], ["Sc", 0.4174, 0.0887, 0.9321], ["O", 0.1747, 0.5423, 0.8568], ["Sc", 0.1555, 0.9496, 0.8876], ["O", 0.2742, 0.1018, 0.6902], ["O", 0.9675, 0.438, 0.7547], ["O", 0.8061, 0.5375, 0.7455], ["O", 0.8538, 0.119, 0.7404], ["Sc", 0.493, 0.4278, 0.7942], ["O", 0.774, 0.8152, 0.7382], ["Sc", 0.3136, 0.7592, 0.8919], ["O", 0.0244, 0.5011, 0.6375], ["Sc", 0.1489, 0.5924, 0.7773], ["O", 0.6864, 0.3469, 0.9612], ["O", 0.1843, 0.3214, 0.9629], ["O", 0.6551, 0.6786, 0.6818], ["O", 0.7847, 0.9923, 0.9134], ["O", 0.0611, 0.1868, 0.8517], ["Nb", 0.5048, 0.6541, 0.9353], ["O", 0.2715, 0.5783, 0.7419], ["Nb", 0.6828, 0.4948, 0.6606], ["O", 0.6847, 0.8642, 0.6369], ["Nb", 0.7884, 0.314, 0.9336], ["O", 0.1308, 0.423, 0.7987], ["O", 0.8041, 0.9795, 0.8587], ["Sc", 0.1876, 0.6754, 0.6552], ["O", 0.8369, 0.5788, 0.6884], ["Sc", 0.1575, 0.9316, 0.7176], ["O", 0.1583, 0.2942, 0.7456], ["O", 0.5037, 0.003, 0.6351], ["Nb", 0.0287, 0.7422, 0.8351], ["Sc", 0.4573, 0.2043, 0.7171], ["O", 0.2625, 0.8504, 0.6895], ["O", 0.9639, 0.9042, 0.6929], ["Sc", 0.9825, 0.2623, 0.7734], ["Sc", 0.1879, 0.3018, 0.8218], ["O", 0.0683, 0.6793, 0.8021], ["O", 0.9983, 0.4831, 0.9589], ["O", 0.5269, 0.5, 0.6375], ["O", 0.1307, 0.6135, 0.9119], ["O", 0.9056, 0.3049, 0.8981], ["Sc", 0.6997, 0.5908, 0.7194], ["O", 0.0097, 0.0148, 0.9602], ["O", 0.3205, 0.1523, 0.6362], ["O", 0.3385, 0.6369, 0.9606], ["O", 0.1448, 0.7863, 0.9622], ["O", 0.2017, 0.8452, 0.6363], ["Sc", 0.6493, 0.8514, 0.8827], ["Sc", 0.8615, 0.8647, 0.9312], ["O", 0.7676, 0.9342, 0.7975], ["O", 0.6147, 0.6368, 0.7879], ["O", 0.0509, 0.1433, 0.7948], ["O", 0.6641, 0.8348, 0.9606], ["Sc", 0.6667, 0.0199, 0.6556], ["Nb", 0.7603, 0.3677, 0.7707], ["O", 0.1398, 0.7327, 0.7374], ["O", 0.3091, 0.0617, 0.7435], ["O", 0.0021, 0.9976, 0.6375]]}, "structure_after_r2scan": {"lattice_angstrom": [[9.567, 5.524, 0.0], [-9.567, 5.524, 0.0], [0.0, 0.0, 46.942]], "sites_fractional": [["Ga", 0.0021, 0.5, 0.5982], ["Ga", 0.1703, 0.8362, 0.5975], ["Ga", 0.0011, 0.0009, 0.5983], ["Ga", 0.1652, 0.3319, 0.5996], ["Ga", 0.335, 0.6636, 0.5971], ["Ga", 0.3324, 0.1661, 0.5976], ["Ga", 0.5027, 0.4985, 0.5974], ["Ga", 0.6682, 0.837, 0.5973], ["Ga", 0.4977, 0.9992, 0.5962], ["Ga", 0.6685, 0.3334, 0.5977], ["Ga", 0.8333, 0.6668, 0.5972], ["Ga", 0.8369, 0.1699, 0.5983], ["N", 0.1686, 0.6669, 0.5841], ["N", 0.3341, 0.0019, 0.583], ["N", 0.1663, 0.1674, 0.5842], ["N", 0.334, 0.4955, 0.5846], ["N", 0.4999, 0.8324, 0.5838], ["N", 0.5017, 0.3321, 0.5842], ["N", 0.6666, 0.6687, 0.584], ["N", 0.8357, 0.0032, 0.5841], ["N", 0.6686, 0.1677, 0.5844], ["N", 0.8353, 0.5008, 0.5845], ["N", 0.0009, 0.8333, 0.5846], ["N", 0.0016, 0.3343, 0.5843], ["Ga", 0.1668, 0.6667, 0.5426], ["Ga", 0.3332, 0.0004, 0.542], ["Ga", 0.1664, 0.1671, 0.5428], ["Ga", 0.3329, 0.4986, 0.5428], ["Ga", 0.5, 0.833, 0.5423], ["Ga", 0.5, 0.3329, 0.5425], ["Ga", 0.6665, 0.6671, 0.5424], ["Ga", 0.8341, 0.0009, 0.5426], ["Ga", 0.6674, 0.1671, 0.5426], ["Ga", 0.834, 0.5002, 0.5426], ["Ga", 0.0004, 0.8337, 0.5427], ["Ga", 0.0005, 0.3334, 0.5428], ["N", 0.0, 0.5, 0.5287], ["N", 0.1667, 0.8333, 0.5287], ["N", 0.0, 0.0, 0.5287], ["N", 0.1667, 0.3333, 0.5287], ["N", 0.3333, 0.6667, 0.5287], ["N", 0.3333, 0.1667, 0.5287], ["N", 0.5, 0.5, 0.5287], ["N", 0.6667, 0.8333, 0.5287], ["N", 0.5, 0.0, 0.5287], ["N", 0.6667, 0.3333, 0.5287], ["N", 0.8333, 0.6667, 0.5287], ["N", 0.8333, 0.1667, 0.5287], ["Ga", 0.0, 0.5, 0.487], ["Ga", 0.1667, 0.8333, 0.487], ["Ga", 0.0, 0.0, 0.487], ["Ga", 0.1667, 0.3333, 0.487], ["Ga", 0.3333, 0.6667, 0.487], ["Ga", 0.3333, 0.1667, 0.487], ["Ga", 0.5, 0.5, 0.487], ["Ga", 0.6667, 0.8333, 0.487], ["Ga", 0.5, 0.0, 0.487], ["Ga", 0.6667, 0.3333, 0.487], ["Ga", 0.8333, 0.6667, 0.487], ["Ga", 0.8333, 0.1667, 0.487], ["N", 0.1667, 0.6667, 0.4734], ["N", 0.3333, 1.0, 0.4734], ["N", 0.1667, 0.1667, 0.4734], ["N", 0.3333, 0.5, 0.4734], ["N", 0.5, 0.8333, 0.4734], ["N", 0.5, 0.3333, 0.4734], ["N", 0.6667, 0.6667, 0.4734], ["N", 0.8333, 1.0, 0.4734], ["N", 0.6667, 0.1667, 0.4734], ["N", 0.8333, 0.5, 0.4734], ["N", 0.0, 0.8333, 0.4734], ["N", 1.0, 0.3333, 0.4734], ["Ga", 0.1667, 0.6667, 0.4317], ["Ga", 0.3333, 1.0, 0.4317], ["Ga", 0.1667, 0.1667, 0.4317], ["Ga", 0.3333, 0.5, 0.4317], ["Ga", 0.5, 0.8333, 0.4317], ["Ga", 0.5, 0.3333, 0.4317], ["Ga", 0.6667, 0.6667, 0.4317], ["Ga", 0.8333, 1.0, 0.4317], ["Ga", 0.6667, 0.1667, 0.4317], ["Ga", 0.8333, 0.5, 0.4317], ["Ga", 0.0, 0.8333, 0.4317], ["Ga", 1.0, 0.3333, 0.4317], ["N", 0.0, 0.5, 0.4181], ["N", 0.1667, 0.8333, 0.4181], ["N", 0.0, 0.0, 0.4181], ["N", 0.1667, 0.3333, 0.4181], ["N", 0.3333, 0.6667, 0.4181], ["N", 0.3333, 0.1667, 0.4181], ["N", 0.5, 0.5, 0.4181], ["N", 0.6667, 0.8333, 0.4181], ["N", 0.5, 0.0, 0.4181], ["N", 0.6667, 0.3333, 0.4181], ["N", 0.8333, 0.6667, 0.4181], ["N", 0.8333, 0.1667, 0.4181], ["Ga", 0.0, 0.5, 0.3764], ["Ga", 0.1667, 0.8333, 0.3764], ["Ga", 0.0, 0.0, 0.3764], ["Ga", 0.1667, 0.3333, 0.3764], ["Ga", 0.3333, 0.6667, 0.3764], ["Ga", 0.3333, 0.1667, 0.3764], ["Ga", 0.5, 0.5, 0.3764], ["Ga", 0.6667, 0.8333, 0.3764], ["Ga", 0.5, 0.0, 0.3764], ["Ga", 0.6667, 0.3333, 0.3764], ["Ga", 0.8333, 0.6667, 0.3764], ["Ga", 0.8333, 0.1667, 0.3764], ["N", 0.1667, 0.6667, 0.3628], ["N", 0.3333, 1.0, 0.3628], ["N", 0.1667, 0.1667, 0.3628], ["N", 0.3333, 0.5, 0.3628], ["N", 0.5, 0.8333, 0.3628], ["N", 0.5, 0.3333, 0.3628], ["N", 0.6667, 0.6667, 0.3628], ["N", 0.8333, 1.0, 0.3628], ["N", 0.6667, 0.1667, 0.3628], ["N", 0.8333, 0.5, 0.3628], ["N", 0.0, 0.8333, 0.3628], ["N", 1.0, 0.3333, 0.3628], ["H", 0.3333, 1.0, 0.341], ["H", 0.1667, 0.1667, 0.341], ["H", 0.3333, 0.5, 0.341], ["H", 0.5, 0.8333, 0.341], ["H", 0.6667, 0.6667, 0.341], ["H", 0.6667, 0.1667, 0.341], ["H", 0.8333, 0.5, 0.341], ["H", 0.0, 0.8333, 0.341], ["H", 1.0, 0.3333, 0.341], ["Ga", 0.9995, 0.4976, 0.9991], ["Ga", 0.1649, 0.8299, 0.0006], ["Ga", 0.0003, 0.0025, 1.0], ["Ga", 0.1693, 0.3321, 0.0016], ["Ga", 0.3327, 0.6642, 0.9995], ["Ga", 0.3283, 0.1647, 0.0002], ["Ga", 0.4998, 0.5009, 0.9996], ["Ga", 0.6647, 0.833, 0.0003], ["Ga", 0.4942, 0.0004, 0.0009], ["Ga", 0.6657, 0.3346, 0.0002], ["Ga", 0.8337, 0.6691, 0.9995], ["Ga", 0.831, 0.1698, 0.9988], ["N", 0.166, 0.6629, 0.0136], ["N", 0.3279, 0.9983, 0.0141], ["N", 0.1645, 0.1648, 0.0149], ["N", 0.3349, 0.5, 0.0143], ["N", 0.4977, 0.8332, 0.0134], ["N", 0.4978, 0.333, 0.0128], ["N", 0.6677, 0.6677, 0.0134], ["N", 0.8319, 0.0026, 0.0126], ["N", 0.6647, 0.1675, 0.0138], ["N", 0.8346, 0.5024, 0.0131], ["N", 0.9995, 0.8353, 0.0135], ["N", 0.9993, 0.332, 0.0131], ["Ga", 0.1668, 0.6658, 0.0551], ["Ga", 0.3324, 0.9998, 0.0554], ["Ga", 0.1664, 0.1662, 0.0558], ["Ga", 0.3339, 0.5004, 0.0554], ["Ga", 0.4994, 0.833, 0.055], ["Ga", 0.4996, 0.3334, 0.0549], ["Ga", 0.667, 0.6668, 0.0551], ["Ga", 0.8333, 0.0008, 0.0547], ["Ga", 0.6667, 0.1669, 0.0552], ["Ga", 0.8339, 0.5007, 0.0549], ["Ga", 1.0, 0.8337, 0.0551], ["Ga", 0.9996, 0.3331, 0.055], ["N", 0.0, 0.5, 0.069], ["N", 0.1667, 0.8333, 0.069], ["N", 0.0, 0.0, 0.069], ["N", 0.1667, 0.3333, 0.069], ["N", 0.3333, 0.6667, 0.069], ["N", 0.3333, 0.1667, 0.069], ["N", 0.5, 0.5, 0.069], ["N", 0.6667, 0.8333, 0.069], ["N", 0.5, 0.0, 0.069], ["N", 0.6667, 0.3333, 0.069], ["N", 0.8333, 0.6667, 0.069], ["N", 0.8333, 0.1667, 0.069], ["Ga", 0.0, 0.5, 0.1107], ["Ga", 0.1667, 0.8333, 0.1107], ["Ga", 0.0, 0.0, 0.1107], ["Ga", 0.1667, 0.3333, 0.1107], ["Ga", 0.3333, 0.6667, 0.1107], ["Ga", 0.3333, 0.1667, 0.1107], ["Ga", 0.5, 0.5, 0.1107], ["Ga", 0.6667, 0.8333, 0.1107], ["Ga", 0.5, 0.0, 0.1107], ["Ga", 0.6667, 0.3333, 0.1107], ["Ga", 0.8333, 0.6667, 0.1107], ["Ga", 0.8333, 0.1667, 0.1107], ["N", 0.1667, 0.6667, 0.1243], ["N", 0.3333, 1.0, 0.1243], ["N", 0.1667, 0.1667, 0.1243], ["N", 0.3333, 0.5, 0.1243], ["N", 0.5, 0.8333, 0.1243], ["N", 0.5, 0.3333, 0.1243], ["N", 0.6667, 0.6667, 0.1243], ["N", 0.8333, 1.0, 0.1243], ["N", 0.6667, 0.1667, 0.1243], ["N", 0.8333, 0.5, 0.1243], ["N", 0.0, 0.8333, 0.1243], ["N", 1.0, 0.3333, 0.1243], ["Ga", 0.1667, 0.6667, 0.166], ["Ga", 0.3333, 1.0, 0.166], ["Ga", 0.1667, 0.1667, 0.166], ["Ga", 0.3333, 0.5, 0.166], ["Ga", 0.5, 0.8333, 0.166], ["Ga", 0.5, 0.3333, 0.166], ["Ga", 0.6667, 0.6667, 0.166], ["Ga", 0.8333, 1.0, 0.166], ["Ga", 0.6667, 0.1667, 0.166], ["Ga", 0.8333, 0.5, 0.166], ["Ga", 0.0, 0.8333, 0.166], ["Ga", 1.0, 0.3333, 0.166], ["N", 0.0, 0.5, 0.1796], ["N", 0.1667, 0.8333, 0.1796], ["N", 0.0, 0.0, 0.1796], ["N", 0.1667, 0.3333, 0.1796], ["N", 0.3333, 0.6667, 0.1796], ["N", 0.3333, 0.1667, 0.1796], ["N", 0.5, 0.5, 0.1796], ["N", 0.6667, 0.8333, 0.1796], ["N", 0.5, 0.0, 0.1796], ["N", 0.6667, 0.3333, 0.1796], ["N", 0.8333, 0.6667, 0.1796], ["N", 0.8333, 0.1667, 0.1796], ["Ga", 0.0, 0.5, 0.2213], ["Ga", 0.1667, 0.8333, 0.2213], ["Ga", 0.0, 0.0, 0.2213], ["Ga", 0.1667, 0.3333, 0.2213], ["Ga", 0.3333, 0.6667, 0.2213], ["Ga", 0.3333, 0.1667, 0.2213], ["Ga", 0.5, 0.5, 0.2213], ["Ga", 0.6667, 0.8333, 0.2213], ["Ga", 0.5, 0.0, 0.2213], ["Ga", 0.6667, 0.3333, 0.2213], ["Ga", 0.8333, 0.6667, 0.2213], ["Ga", 0.8333, 0.1667, 0.2213], ["N", 0.1667, 0.6667, 0.2349], ["N", 0.3333, 1.0, 0.2349], ["N", 0.1667, 0.1667, 0.2349], ["N", 0.3333, 0.5, 0.2349], ["N", 0.5, 0.8333, 0.2349], ["N", 0.5, 0.3333, 0.2349], ["N", 0.6667, 0.6667, 0.2349], ["N", 0.8333, 1.0, 0.2349], ["N", 0.6667, 0.1667, 0.2349], ["N", 0.8333, 0.5, 0.2349], ["N", 0.0, 0.8333, 0.2349], ["N", 1.0, 0.3333, 0.2349], ["H", 0.3333, 1.0, 0.2567], ["H", 0.1667, 0.1667, 0.2567], ["H", 0.3333, 0.5, 0.2567], ["H", 0.5, 0.8333, 0.2567], ["H", 0.6667, 0.6667, 0.2567], ["H", 0.6667, 0.1667, 0.2567], ["H", 0.8333, 0.5, 0.2567], ["H", 0.0, 0.8333, 0.2567], ["H", 1.0, 0.3333, 0.2567], ["Sc", 0.1573, 0.1561, 0.6598], ["O", 0.0369, 0.0049, 0.7427], ["O", 0.6607, 0.7149, 0.9101], ["O", 0.7233, 0.9772, 0.6945], ["Sc", 0.4261, 0.5731, 0.6638], ["O", 0.2798, 0.1505, 0.9088], ["O", 0.4046, 0.7078, 0.6896], ["O", 0.8073, 0.1814, 0.959], ["O", 0.7972, 0.2537, 0.7914], ["O", 0.62, 0.1637, 0.9177], ["O", 0.3079, 0.9331, 0.9068], ["Nb", 0.9231, 0.0338, 0.7169], ["O", 0.3168, 0.7017, 0.8009], ["O", 0.4942, 0.8289, 0.9149], ["Sc", 0.3531, 0.0169, 0.6604], ["O", 0.112, 0.283, 0.9136], ["Nb", 0.2859, 0.7376, 0.7179], ["O", 0.8512, 0.317, 0.6961], ["Sc", 0.989, 0.3355, 0.6637], ["O", 0.4802, 0.0061, 0.9622], ["O", 0.3306, 0.6422, 0.6362], ["O", 0.4465, 0.7627, 0.8598], ["O", 0.9952, 0.7866, 0.9108], ["Nb", 0.3115, 0.4387, 0.7295], ["O", 0.3773, 0.4885, 0.8266], ["Nb", 0.1558, 0.1657, 0.9353], ["O", 0.3078, 0.2467, 0.8029], ["O", 0.4584, 0.8571, 0.7339], ["O", 0.0159, 0.173, 0.6894], ["O", 0.3033, 0.1509, 0.9613], ["Sc", 0.5809, 0.7889, 0.715], ["O", 0.5612, 0.3982, 0.6937], ["Nb", 0.7643, 0.7934, 0.7804], ["O", 0.1131, 0.5588, 0.6919], ["Sc", 0.9367, 0.1424, 0.8875], ["Sc", 0.9811, 0.4991, 0.8804], ["O", 0.3505, 0.5458, 0.9116], ["O", 0.832, 0.1813, 0.6383], ["O", 0.9017, 0.8028, 0.8058], ["Sc", 0.9276, 0.9996, 0.8285], ["O", 0.8105, 0.6643, 0.6367], ["O", 0.6779, 0.3604, 0.6375], ["O", 0.0417, 0.9241, 0.8499], ["Sc", 0.172, 0.4718, 0.9361], ["O", 0.1735, 0.7944, 0.8607], ["O", 0.1462, 0.314, 0.639], ["Sc", 0.2084, 0.1596, 0.7664], ["O", 0.6231, 0.2351, 0.743], ["O", 0.6396, 0.3937, 0.7969], ["O", 0.5296, 0.1032, 0.6909], ["Sc", 0.7011, 0.1486, 0.7154], ["O", 0.8494, 0.4961, 0.9156], ["Nb", 0.9943, 0.6666, 0.9385], ["O", 0.5137, 0.5304, 0.9606], ["O", 0.0177, 0.0218, 0.9072], ["Sc", 0.6323, 0.9917, 0.9401], ["O", 0.299, 0.4079, 0.6907], ["Sc", 0.9388, 0.5135, 0.7155], ["Sc", 0.8278, 0.8297, 0.6586], ["Nb", 0.3236, 0.6225, 0.8339], ["O", 0.8985, 0.5835, 0.8535], ["O", 0.5052, 0.5899, 0.7305], ["O", 0.3975, 0.3402, 0.7497], ["O", 0.8555, 0.6898, 0.9597], ["Sc", 0.4121, 0.0948, 0.9322], ["O", 0.1626, 0.5393, 0.8565], ["Sc", 0.1487, 0.9537, 0.8873], ["O", 0.2619, 0.096, 0.6902], ["O", 0.9523, 0.4338, 0.7551], ["O", 0.7884, 0.5299, 0.7455], ["O", 0.8415, 0.1153, 0.7406], ["Sc", 0.4798, 0.4248, 0.7946], ["O", 0.7583, 0.8106, 0.738], ["Sc", 0.3052, 0.7657, 0.8918], ["O", 0.0201, 0.4998, 0.6374], ["Sc", 0.1362, 0.5896, 0.7774], ["O", 0.68, 0.3461, 0.9611], ["O", 0.1818, 0.3236, 0.9628], ["O", 0.6427, 0.6753, 0.6813], ["O", 0.7746, 0.9916, 0.9132], ["O", 0.0483, 0.1845, 0.8518], ["Nb", 0.4974, 0.6512, 0.9356], ["O", 0.2551, 0.5716, 0.742], ["Nb", 0.6729, 0.4908, 0.6606], ["O", 0.6828, 0.866, 0.6367], ["Nb", 0.7832, 0.314, 0.9334], ["O", 0.1184, 0.4201, 0.7983], ["O", 0.7935, 0.9734, 0.859], ["Sc", 0.1821, 0.6729, 0.6555], ["O", 0.8249, 0.5764, 0.6888], ["Sc", 0.1432, 0.9265, 0.7176], ["O", 0.1436, 0.2876, 0.7456], ["O", 0.4995, 0.0029, 0.6354], ["Nb", 0.0198, 0.7447, 0.8349], ["Sc", 0.4442, 0.1995, 0.7172], ["O", 0.2507, 0.8462, 0.6897], ["O", 0.9509, 0.8983, 0.6936], ["Sc", 0.9684, 0.2586, 0.7735], ["Sc", 0.1755, 0.3006, 0.8221], ["O", 0.0629, 0.6843, 0.8022], ["O", 0.9941, 0.4846, 0.9589], ["O", 0.519, 0.4968, 0.6373], ["O", 0.1264, 0.6152, 0.9119], ["O", 0.897, 0.3068, 0.898], ["Sc", 0.6867, 0.5874, 0.7194], ["O", 0.0025, 0.0155, 0.9602], ["O", 0.3144, 0.1503, 0.6364], ["O", 0.3337, 0.6375, 0.9606], ["O", 0.1396, 0.7873, 0.9622], ["O", 0.1974, 0.8416, 0.6361], ["Sc", 0.6376, 0.8475, 0.8828], ["Sc", 0.8526, 0.8655, 0.9309], ["O", 0.7557, 0.9326, 0.7971], ["O", 0.6014, 0.6347, 0.7878], ["O", 0.0384, 0.1414, 0.795], ["O", 0.6594, 0.836, 0.9605], ["Sc", 0.6637, 0.0197, 0.6553], ["Nb", 0.7453, 0.3618, 0.7711], ["O", 0.125, 0.7259, 0.7372], ["O", 0.2946, 0.0582, 0.7435], ["O", 0.9968, 0.995, 0.6377]]}, "definitions": "The barrier for holes is the channel's valence edge less the insulator's, and that for electrons is the insulator's conduction edge less the channel's. By our own rule, the glass's valence edge passes over one filled level for every 20 anions, which in oxides usually puts it 0.2 to 0.7 eV under the highest, and with nitrogen can put it further. Its conduction edge passes over up to as many empty levels that are spread over fewer than ten atoms.", "run_times": ["r²SCAN and HSE06 on the channel's crystal (4 atoms): 11 s on 16 vCPUs (Intel Xeon).", "melt, quench and vibrations of the glass with PET-MAD, 6 runs (101 atoms): 1,791 to 2,035 s each on 4 vCPUs (AMD EPYC).", "r²SCAN relaxation of the glass in the DFT code, 6 runs (101 atoms): 154 to 974 s each on 16 vCPUs (AMD EPYC, Intel Xeon).", "levels of the glass in the DFT code, once with HSE06 and twice with dielectric-dependent PBE0, 6 runs (101 atoms): 238 to 1,320 s each on 16 vCPUs (AMD EPYC, Intel Xeon).", "melt and quench of the insulator on the channel with PET-MAD, 10 runs (289 atoms): 1,295 to 3,880 s each on 16 vCPUs (AMD EPYC).", "r²SCAN relaxation of the stack in the DFT code, 10 runs (379 atoms): 426 to 874 s each on 16 vCPUs (AMD EPYC, Intel Xeon)."]}